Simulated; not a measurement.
{"formula": "Ti4CoGa3", "space_group": "Pmm2", "property": "magnetocrystalline anisotropy and orbital moments", "method": {"name": "r²SCAN with spin–orbit coupling, in the projected form, by second variation, summed by tetrahedra", "program": "dft", "known_error": "On 20 ferromagnetic metals in our tests, given their measured structures and orders, it had the measured easy direction for 16 and the anisotropy constant within a factor of two for 10, but another order can reverse its sign. r²SCAN has no unique form for spins that can tilt. On 60 random magnets with small cells, in the DFT code but with smearing, older PAW data and coarser k-meshes, the spin–orbit part in its multicollinear form, which we trust less, differed from the projected form's by a median of 21%, and had the other sign for 6. In the projected form, second variation came within 10% of self-consistent runs for 56 of the 58 of those that had both."}, "notes": ["The anisotropy is for 0 K, and includes the dipolar energy. We haven't tested the orbital moments against measurements.", "An element's sites are numbered as they come in the structure.", "The remaining notes are on the crystal's structure and ground state.", "r²SCAN puts the magnetic metals Cr, Fe and Co too low in energy beside many of their compounds, so one that has been made can seem unstable, most of all where that element is among its competing phases.", "r²SCAN can give a metal moments that are too large, or that the real one lacks, and can choose the wrong order."], "caution": "The crystal's structure or ground state is in some doubt; see the notes after the results.", "values": {"anisotropy_constant_MJ_per_m3": 0.057, "anisotropy_energy_meV_per_magnetic_atom": 0.044, "easy_axis": "a", "hard_axis": "b", "direction_is_clear_of_the_k_point_error": true, "orbital_moments_μB": {"spins along a": {"Ti1": -0.008, "Ti3": 0.002, "Ti4": -0.01, "Co": 0.038}, "spins along c": {"Ti1": 0.002, "Ti3": -0.002, "Ti4": -0.014, "Co": 0.042}}}, "structure": {"cell": {"a": 3.088, "b": 4.012, "c": 9.909}, "sites": [["Ti", "1a", 0, 0, 0], ["Ti", "1b", 0, 0.5, 0.3409], ["Ti", "1c", 0.5, 0, 0.5278], ["Ti", "1d", 0.5, 0.5, 0.8227], ["Co", "1a", 0, 0, 0.7654], ["Ga", "1b", 0, 0.5, 0.605], ["Ga", "1c", 0.5, 0, 0.2548], ["Ga", "1d", 0.5, 0.5, 0.0959]], "relaxed_in": "r²SCAN", "starting_structure": "a calculated one from the Alexandria database"}, "ground_state": {"method": "r²SCAN", "program": "dft", "energy_above_hull_meV_per_atom": 91, "magnetic_order": "antiferromagnetic", "kind_of_order_is_decided_in_this_method": false}, "notes_on_the_results": {"notes": ["In the calculated order, spins are parallel out to 9.26 Å, and opposed in all of the Co–Co pairs at 9.91 Å and in none at 10.09 Å. The real crystal's pattern can be another.", "Spin–orbit coupling is added to the collinear state by second variation. In r²SCAN the spin moments within atomic spheres are Ti1 ±0.18, Ti2 ±0.03, Ti3 ±0.11, Ti4 ±0.17, Co ±1.08 μB.", "The easiest direction is a. Spins along c cost 0.044 meV per magnetic atom more, and along b, the hardest, 0.076. The barrier between the first two is K = 0.057 MJ/m³, to within about 0.008 from the k-points and how they are summed.", "In meV per magnetic atom, the energy along c less that along a is made of +0.046 from spin–orbit coupling in second variation with smearing, −0.012 from removing the smearing and +0.009 from the dipolar fields between the atoms (without a sample's shape). Half the change in each element's spin–orbit energy is Ti +0.011, Co +0.034, Ga +0.001. That splits what two elements cause together equally between them, and would add up to the first part if second order were exact.", "Orbital moments are means over a site's atoms, projected on orthogonalised (Löwdin) atomic orbitals, in second variation, and positive where parallel to the atom's spin.", "The dipolar part is summed over the spin density of the run without spin–orbit coupling. It leaves out each atom's field on itself, taking an atom to be all the points that lie nearest to it. With touching spheres as the atoms, it would be +0.0091 meV per magnetic atom, in place of +0.0090.", "In its projected form, r²SCAN sees the spin density only along the direction that is being tested, so a tilt of the spins away from that direction has no exchange field.", "The finest k-mesh has 1,600 points. The directions' energies are summed on it by tetrahedra, which have no smearing but converge more slowly with the k-mesh. The density, the spin and orbital moments and the elements' shares have a Gaussian smearing of 0.1 eV. The PAW data and the cutoff, of 561 eV, are the defaults of the DFT code.", "The remaining notes are on the crystal's structure and ground state.", "The magnetic order is undecided, since the lowest states are too close to rank with confidence."]}, "run_times": {"this_property": ["r²SCAN single point (16 atoms, 200 k-points, spin-polarised): 81 s on 8 vCPUs (Intel Xeon).", "NumPy and SciPy, dipolar sum over the spin density: 6 s on 8 vCPUs (Intel Xeon).", "r²SCAN single point with force-theorem magnetic anisotropy, continued from the converged state (16 atoms, 200 k-points, 1,600-point k-mesh for the non-self-consistent bands, spin-polarised): 12 min on 8 vCPUs (Intel Xeon).", "Together these used 1.7 vCPU-hours."]}}